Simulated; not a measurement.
{"subject": "A step of wet etching: the Ge–Si bond of Ge(SiH₃)(OH)₂–SiH₃, attacked in water by H₂O₂ with HF, as an oxidant, with 3 further water molecules", "context": "The cluster is a free molecule that stands for one site of SiGe, with no lattice to hold it. The etchant is met in mixtures of HF and H₂O₂. Clusters and etchants are crossed systematically, so this needn't be a workable etch, and one step's rate isn't a film's etch rate.", "cluster_smiles": "[OH][Ge:1]([OH])([SiH3])[SiH3:2]", "etchant_smiles": "[OH:3][OH:4].F", "numbered_atoms": "1 is the centre, 2 leaves it, and 3 or an atom like it attacks, and parts from 4. Protons on N, O, S and halogens are free to move, so the names are of the starting forms.", "total_charge": 0, "method": {"search": "A learned potential (OrbMol-v2), with a correction for the solvent that we fitted to DFT, searched at random for the complexes, intermediates and saddles, with protons passing directly or by way of the other molecules. It kept only paths on which the named etchant breaks the named bond, though a water may bind the centre too, and which leave the cluster's other bonds whole. So an attack by another of the molecules, on another bond or on a capping group may be faster. Most of that search ran on a quicker network that we taught to copy the potential, which then refined the lowest. A further search sought only a 1,2-shift, in which the oxidant's O binds one end of the bond, and the other end moves on to it as the oxidant splits. All structures are closed shells, so no path by way of radicals, or of the solid's own electrons and holes, was searched.", "structures_and_vibrations": "B3LYP-D4 in PySCF, in a C-PCM continuum of water with SMD's radii (but at least 2 Å for metals), then converged the lowest candidates, followed each saddle downhill to both its ends by relaxations in short steps, and gave the vibrations, by differences of its forces. Its basis is def2-SVP on H to F, and def2-TZVP on heavier atoms without the main groups' f functions, with diffuse functions on N, chalcogens and halogens. Every structure, vibration and energy here is from DFT or beyond. ", "energies": "Final energies are single points by PySCF, in the def2-TZVPD basis with density fitting, in SMD's continuum of water at 25 °C, with SMD18's radii for Br and I and at least 2 Å for each metal. Elements past Kr have def2's scalar-relativistic core potentials, and there is no other relativity, no spin–orbit coupling and no counterpoise correction. The second continuum is C-PCM, with 1.2 times the van der Waals radii (1.32 Å for H, and at least 2.4 Å for metals) and no surface tensions. The values in a vacuum are on the same structures. There most ions with two or more negative charges don't bind their last electrons, which only the basis holds in. CCSD(T) is a composite estimate of its basis limit in a vacuum, with ωB97M-V's solvation energy added: Hartree–Fock in quadruple zeta, MP2's correlation extrapolated from triple and quadruple zeta (both by PySCF), and Psi4's DLPNO-CCSD(T) less its local MP2 in triple zeta, with its normal cut-offs, but for a tight one on pairs and looser ones on triples. The bases are jun-cc-pV(n+d)Z for H, B to F and Al to Cl, cc-pwCVnZ for the d block, and aug-cc-pwCVnZ less its highest diffuse shell for the heavier p block, with core potentials from Cu on. The d block's outer cores and the heavier p block's d shells are correlated, and other cores are frozen. On 14 small reactions of ours, the local approximation was 0.014 eV (0.6% of their mean size) from canonical CCSD(T) on average, and at most 0.04 eV (3%), and bound every complex a little too weakly.", "charges_and_bond_orders": "Charges, Wiberg's bond orders (both in intrinsic atomic orbitals) and frontier levels are ωB97M-V's in SMD. Atoms are numbered by their lines in that point's own structure, and angles are in degrees.", "free_energies": "A free energy adds to each method's energy the zero-point and thermal terms of a rigid rotor and harmonic oscillator, with Grimme's free-rotor entropy for soft modes, at 1 mol/L. Each state is the lowest arrangement that was found for it, with no symmetry number or entropy of conformers, so values are for one bond. Changes of conformer and of hydrogen bonds, the moves of protons away from an intermediate's centre or within the reactants' and products' complexes, and a metal's uptake of water are all taken to be fast.", "barriers_and_rates": "The barrier is the largest rise in free energy along the path, from the separate reactants, their complex, or any intermediate that is reached before that rise's top. B3LYP-D4, with estimated thermal terms, judges which minima off the path are so reached. But where such a minimum seemed deep enough to raise the barrier, and its way in lay within about 30 kJ/mol of that top, ωB97M-V at 25 °C settles it for all methods. Every method's barrier is along the path that is lowest by ωB97M-V, which needn't be its own lowest. Rates are Eyring's, with no tunnelling or recrossing. The continuum is that of pure water at 25 °C at every temperature, which is a rough stand-in for a hot or concentrated bath, and its own entropy is counted in the energy. Bringing molecules together costs a gas's entropy here, so a barrier from the separate reactants probably grows too fast with temperature, by roughly 15 kJ/mol in 100 K, and these rates give no reliable activation energy."}, "known_errors": "These calculations missed their check against measurements, in every method. On 31 measured rates of molecules in water, ωB97M-V's barriers are 13 kJ/mol (17%) off on average, which is over a hundredfold in rate. It orders 49 of 53 clearly different pairs of molecules' rates rightly, but its differences are about as far off as the measured ones are large. Against 19 etch rates of Si, Ge and their compounds, each taken as one site's barrier, it's 27 kJ/mol (30%) off, and orders only 16 of 21 clear pairs rightly, so it doesn't predict selectivities. Its 22 activation energies are 30 kJ/mol (51%) too low on average. No molecule tested an oxidation, fluoride's attack on Si, or any bond of Si or Ge but Si–O, and nothing tested HfO₂, ZrO₂, a low-k film or any III–V compound but AlN. For bonds of Ge, ωB97M-V rightly makes SiGe slower than Si in TMAH, but with a barrier 40 kJ/mol (46%) too high. That of Ge in H₂O₂ is 57 (83%) too high, which wrongly makes it slower than Si there, though it really etches far faster. In our oxidations by peroxides, ωB97M-V is on average 14 kJ/mol (about 12% of the barrier) above CCSD(T) at 100 highest saddles whose O–O is over 1.7 Å, by up to 49, but on average level with it at 292 shorter ones. So a barrier with a long O–O is probably too high, and its choice between two mechanisms with unlike O–O lengths is unreliable. The products' complex is the lowest oxidised form that was found, which may lie further steps beyond the last saddle. In our own tests, three new searches in place of the one, with an earlier and less thorough way of following them up, moved 102 barriers by 4 kJ/mol (6%) on average, 13 of them by over 10, and by at most 26. Converging and vibrating the structures again in a triple-zeta basis on every atom moved 21 smaller cases' barriers by 1.2 kJ/mol (1.4%) on average, and by at most 4. The forces leave out the grid's response. Adding it, on a finer grid, moved 34 structures' free energies by 0.3 kJ/mol on average (0.4% of a typical barrier), and by at most 3.", "separate_reactants": {"about": "The zero of every level is the cluster alone at 1 mol/L, and the etchant together with its waters at 1 mol/L, each in the continuum. That leaves out the coming together of HF and H₂O₂ from a dilute bath, whose free energy is +10 kJ/mol by ωB97M-V at 1 mol/L, from three waters round each.", "cluster": {"centre": "Ge2", "centre's_charge": 0.85, "centre's_neighbours": [{"atoms": "Ge2–Si5", "group": "SiH₃, which leaves", "length_ang": 2.409, "bond_order": 0.93, "charge": 0.41}, {"atoms": "Ge2–O1", "group": "OH", "length_ang": 1.83, "bond_order": 0.74, "charge": -0.89, "hydrogen_bonds_accepted": 0, "angle_from_the_leaving_atom": 109}, {"atoms": "Ge2–O3", "group": "OH", "length_ang": 1.83, "bond_order": 0.74, "charge": -0.89, "hydrogen_bonds_accepted": 0, "angle_from_the_leaving_atom": 110}, {"atoms": "Ge2–Si4", "group": "SiH₃", "length_ang": 2.398, "bond_order": 0.96, "charge": 0.44, "angle_from_the_leaving_atom": 123}], "highest_filled_eV": -9.511, "lowest_empty_eV": 0.824}, "etchant_with_its_waters": {"molecules": "H₂O₂ + HF + 3 H₂O", "highest_filled_eV": -10.851}}, "mechanism": "oxidation in several steps", "lowest_path_found": [{"point": "the reactants' complex", "molecules": "GeSi₂H₈O₂ + H₂O₂ + F⁻ + H₃O⁺ + 2 H₂O", "free_energy_at_25_C_kJ_per_mol": {"ωB97M-V": 19.3, "PBE0-D3(BJ)": 9.8, "r²SCAN-D4": 7.1, "LC-ωPBE-D3(BJ)": 16.3, "ωB97M-V in C-PCM": 21.8}, "energy_without_thermal_terms_by_ωB97M-V_kJ_per_mol": -43.2, "centre": "Ge2", "centre's_charge": 0.82, "centre's_neighbours": [{"atoms": "Ge2–Si5", "group": "SiH₃, which leaves", "length_ang": 2.403, "bond_order": 0.95, "charge": 0.45}, {"atoms": "Ge2–O1", "group": "OH", "length_ang": 1.823, "bond_order": 0.76, "charge": -0.85, "hydrogen_bonds_accepted": 1, "angle_from_the_leaving_atom": 104}, {"atoms": "Ge2–O3", "group": "OH", "length_ang": 1.854, "bond_order": 0.7, "charge": -0.82, "hydrogen_bonds_accepted": 1, "angle_from_the_leaving_atom": 110}, {"atoms": "Ge2–Si4", "group": "SiH₃", "length_ang": 2.403, "bond_order": 0.94, "charge": 0.44, "angle_from_the_leaving_atom": 125}]}, {"point": "saddle 1", "what": "Between the two ends of its descents, Ge2–F8 forms, H12 moves from O9 to O10 and H23 moves from F8 to O9.", "unstable_mode_per_cm": "682i", "that_mode_mostly_changes": ["O10–H12", "O9–H12"], "free_energy_at_25_C_kJ_per_mol": {"ωB97M-V": 40.7, "PBE0-D3(BJ)": 37.7, "r²SCAN-D4": 29.2, "LC-ωPBE-D3(BJ)": 38.4, "ωB97M-V in C-PCM": 45.4}, "energy_without_thermal_terms_by_ωB97M-V_kJ_per_mol": -15.9, "centre": "Ge2", "centre's_charge": 0.85, "centre's_neighbours": [{"atoms": "Ge2–Si5", "group": "SiH₃, which leaves", "length_ang": 2.394, "bond_order": 0.94, "charge": 0.42}, {"atoms": "Ge2–O1", "group": "OH", "length_ang": 1.885, "bond_order": 0.63, "charge": -0.85, "hydrogen_bonds_accepted": 1, "angle_from_the_leaving_atom": 99}, {"atoms": "Ge2–O3", "group": "OH", "length_ang": 1.85, "bond_order": 0.69, "charge": -0.83, "hydrogen_bonds_accepted": 1, "angle_from_the_leaving_atom": 118}, {"atoms": "Ge2–Si4", "group": "SiH₃", "length_ang": 2.395, "bond_order": 0.94, "charge": 0.44, "angle_from_the_leaving_atom": 122}, {"atoms": "Ge2–F8", "group": "F", "length_ang": 2.376, "bond_order": 0.17, "charge": -0.68, "hydrogen_bonds_accepted": 1, "angle_from_the_leaving_atom": 78}], "other_changing_bonds": [{"atoms": "F8–H23", "length_ang": 1.387, "bond_order": 0.23}, {"atoms": "O9–H12", "length_ang": 1.198, "bond_order": 0.43}, {"atoms": "O9–H23", "length_ang": 1.054, "bond_order": 0.61}, {"atoms": "O10–H12", "length_ang": 1.225, "bond_order": 0.41}]}, {"point": "intermediate 1", "what": "an adduct", "molecules": "GeSi₂H₈O₂F⁻ + H₂O₂ + H₃O⁺ + 2 H₂O", "free_energy_at_25_C_kJ_per_mol": {"ωB97M-V": 37.7, "PBE0-D3(BJ)": 37.9, "r²SCAN-D4": 28.2, "LC-ωPBE-D3(BJ)": 40.0, "ωB97M-V in C-PCM": 39.9}, "energy_without_thermal_terms_by_ωB97M-V_kJ_per_mol": -30.1, "centre": "Ge2", "centre's_charge": 0.86, "centre's_neighbours": [{"atoms": "Ge2–Si5", "group": "SiH₃, which leaves", "length_ang": 2.39, "bond_order": 0.94, "charge": 0.42}, {"atoms": "Ge2–O1", "group": "OH", "length_ang": 1.894, "bond_order": 0.62, "charge": -0.87, "hydrogen_bonds_accepted": 1, "angle_from_the_leaving_atom": 98}, {"atoms": "Ge2–O3", "group": "OH", "length_ang": 1.86, "bond_order": 0.66, "charge": -0.81, "hydrogen_bonds_accepted": 1, "angle_from_the_leaving_atom": 117}, {"atoms": "Ge2–Si4", "group": "SiH₃", "length_ang": 2.391, "bond_order": 0.94, "charge": 0.44, "angle_from_the_leaving_atom": 125}, {"atoms": "Ge2–F8", "group": "F", "length_ang": 2.268, "bond_order": 0.2, "charge": -0.68, "hydrogen_bonds_accepted": 1, "angle_from_the_leaving_atom": 78}]}, {"point": "saddle 2", "what": "Between the two ends of its descents, Si5–F8 forms and Ge2–F8 breaks.", "unstable_mode_per_cm": "91i", "that_mode_mostly_changes": ["Si5–F8"], "free_energy_at_25_C_kJ_per_mol": {"ωB97M-V": 57.3, "PBE0-D3(BJ)": 55.1, "r²SCAN-D4": 50.7, "LC-ωPBE-D3(BJ)": 57.5, "ωB97M-V in C-PCM": 62.1}, "energy_without_thermal_terms_by_ωB97M-V_kJ_per_mol": -8.2, "centre": "Ge2", "centre's_charge": 0.82, "centre's_neighbours": [{"atoms": "Ge2–Si5", "group": "SiH₃(F), which leaves", "length_ang": 2.382, "bond_order": 0.94, "charge": 0.53}, {"atoms": "Ge2–O1", "group": "OH", "length_ang": 1.858, "bond_order": 0.69, "charge": -0.83, "hydrogen_bonds_accepted": 1, "angle_from_the_leaving_atom": 107}, {"atoms": "Ge2–O3", "group": "OH", "length_ang": 1.856, "bond_order": 0.68, "charge": -0.81, "hydrogen_bonds_accepted": 1, "angle_from_the_leaving_atom": 111}, {"atoms": "Ge2–Si4", "group": "SiH₃", "length_ang": 2.407, "bond_order": 0.94, "charge": 0.43, "angle_from_the_leaving_atom": 122}, {"atoms": "Ge2–F8", "group": "F(Si)", "length_ang": 2.709, "bond_order": 0.08, "charge": -0.72, "hydrogen_bonds_accepted": 1, "angle_from_the_leaving_atom": 53}], "other_changing_bonds": [{"atoms": "Si5–F8", "length_ang": 2.289, "bond_order": 0.13}]}, {"point": "intermediate 2", "what": "an intermediate with the bond whole", "molecules": "GeSi₂H₈O₂F⁻ + H₂O₂ + H₃O⁺ + 2 H₂O", "free_energy_at_25_C_kJ_per_mol": {"ωB97M-V": 46.7, "PBE0-D3(BJ)": 40.5, "r²SCAN-D4": 36.8, "LC-ωPBE-D3(BJ)": 48.6, "ωB97M-V in C-PCM": 50.6}, "energy_without_thermal_terms_by_ωB97M-V_kJ_per_mol": -20.5, "centre": "Ge2", "centre's_charge": 0.77, "centre's_neighbours": [{"atoms": "Ge2–Si5", "group": "SiH₃(F), which leaves", "length_ang": 2.422, "bond_order": 0.88, "charge": 0.66}, {"atoms": "Ge2–O1", "group": "OH", "length_ang": 1.853, "bond_order": 0.7, "charge": -0.83, "hydrogen_bonds_accepted": 1, "angle_from_the_leaving_atom": 108}, {"atoms": "Ge2–O3", "group": "OH", "length_ang": 1.863, "bond_order": 0.68, "charge": -0.81, "hydrogen_bonds_accepted": 1, "angle_from_the_leaving_atom": 108}, {"atoms": "Ge2–Si4", "group": "SiH₃", "length_ang": 2.417, "bond_order": 0.94, "charge": 0.41, "angle_from_the_leaving_atom": 125}]}, {"point": "saddle 3", "what": "Between the two ends of its descents, Ge2–Si5 breaks and H25 moves from O10 to O3.", "unstable_mode_per_cm": "184i", "that_mode_mostly_changes": ["Ge2–Si5", "Si5–F8"], "free_energy_at_25_C_kJ_per_mol": {"ωB97M-V": 60.5, "PBE0-D3(BJ)": 56.5, "r²SCAN-D4": 51.0, "LC-ωPBE-D3(BJ)": 72.5, "ωB97M-V in C-PCM": 62.5}, "energy_without_thermal_terms_by_ωB97M-V_kJ_per_mol": 2.5, "centre": "Ge2", "centre's_charge": 0.65, "centre's_neighbours": [{"atoms": "Ge2–Si5", "group": "SiH₃(F), which leaves", "length_ang": 2.615, "bond_order": 0.62, "charge": 0.81}, {"atoms": "Ge2–O1", "group": "OH", "length_ang": 1.883, "bond_order": 0.68, "charge": -0.83, "hydrogen_bonds_accepted": 1, "angle_from_the_leaving_atom": 107}, {"atoms": "Ge2–O3", "group": "OH", "length_ang": 1.904, "bond_order": 0.64, "charge": -0.81, "hydrogen_bonds_accepted": 1, "angle_from_the_leaving_atom": 111}, {"atoms": "Ge2–Si4", "group": "SiH₃", "length_ang": 2.445, "bond_order": 0.94, "charge": 0.37, "angle_from_the_leaving_atom": 133}], "other_changing_bonds": [{"atoms": "O3–H25", "length_ang": 1.43, "bond_order": 0.24}, {"atoms": "Si5–F8", "length_ang": 1.722, "bond_order": 0.45}, {"atoms": "O10–H25", "length_ang": 1.059, "bond_order": 0.59}]}, {"point": "intermediate 3", "what": "an intermediate with the bond broken and nothing in its place", "molecules": "GeSiH₆O₂ + SiH₃F + H₂O₂ + 3 H₂O", "free_energy_at_25_C_kJ_per_mol": {"ωB97M-V": 0.6, "PBE0-D3(BJ)": 12.8, "r²SCAN-D4": 12.5, "LC-ωPBE-D3(BJ)": 27.7, "ωB97M-V in C-PCM": 2.9}, "energy_without_thermal_terms_by_ωB97M-V_kJ_per_mol": -57.5, "centre": "Ge2", "centre's_charge": 0.47, "centre's_neighbours": [{"atoms": "Ge2–Si5", "group": "SiH₃(F), which leaves", "length_ang": 3.2, "bond_order": 0.21, "charge": 1.01}, {"atoms": "Ge2–O1", "group": "OH", "length_ang": 1.899, "bond_order": 0.72, "charge": -0.83, "hydrogen_bonds_accepted": 1, "angle_from_the_leaving_atom": 108}, {"atoms": "Ge2–O3", "group": "OH₂", "length_ang": 2.111, "bond_order": 0.43, "charge": -0.67, "hydrogen_bonds_accepted": 1, "angle_from_the_leaving_atom": 91}, {"atoms": "Ge2–Si4", "group": "SiH₃", "length_ang": 2.487, "bond_order": 0.97, "charge": 0.35, "angle_from_the_leaving_atom": 159}]}, {"point": "held point 1", "what": "No lower saddle was found for this part, in which Si5–O7 forms. In its place this is the structure relaxed with Si5–O7 held apart, from which DFT falls to the bonded side when it's let go.", "force_left_on_that_bond_eV_per_ang": 0.11, "free_energy_at_25_C_kJ_per_mol": {"ωB97M-V": 15.4, "PBE0-D3(BJ)": 35.4, "r²SCAN-D4": 30.8, "LC-ωPBE-D3(BJ)": 49.1, "ωB97M-V in C-PCM": 14.1}, "energy_without_thermal_terms_by_ωB97M-V_kJ_per_mol": -44.5, "centre": "Ge2", "centre's_charge": 0.39, "centre's_neighbours": [{"atoms": "Ge2–Si5", "group": "SiH₃(F), which leaves", "length_ang": 5.157, "bond_order": 0, "charge": 1.09}, {"atoms": "Ge2–O1", "group": "OH₂", "length_ang": 2.134, "bond_order": 0.43, "charge": -0.7, "hydrogen_bonds_accepted": 0, "angle_from_the_leaving_atom": 60}, {"atoms": "Ge2–O3", "group": "OH", "length_ang": 1.897, "bond_order": 0.74, "charge": -0.86, "hydrogen_bonds_accepted": 1, "angle_from_the_leaving_atom": 47}, {"atoms": "Ge2–Si4", "group": "SiH₃", "length_ang": 2.483, "bond_order": 0.98, "charge": 0.35, "angle_from_the_leaving_atom": 121}], "other_changing_bonds": [{"atoms": "Si5–O7", "length_ang": 3.366, "bond_order": 0}]}, {"point": "intermediate 4", "what": "an intermediate with the bond broken and nothing in its place", "molecules": "GeSiH₆O₂ + SiH₅O₂F + 3 H₂O", "free_energy_at_25_C_kJ_per_mol": {"ωB97M-V": 3.8, "PBE0-D3(BJ)": 20.8, "r²SCAN-D4": 14.9, "LC-ωPBE-D3(BJ)": 35.3, "ωB97M-V in C-PCM": 0.6}, "energy_without_thermal_terms_by_ωB97M-V_kJ_per_mol": -56.4, "centre": "Ge2", "centre's_charge": 0.42, "centre's_neighbours": [{"atoms": "Ge2–Si5", "group": "SiH₃(F)(O), which leaves", "length_ang": 4.974, "bond_order": 0, "charge": 1.07}, {"atoms": "Ge2–O1", "group": "OH₂", "length_ang": 2.081, "bond_order": 0.47, "charge": -0.69, "hydrogen_bonds_accepted": 0, "angle_from_the_leaving_atom": 93}, {"atoms": "Ge2–O3", "group": "OH", "length_ang": 1.899, "bond_order": 0.71, "charge": -0.84, "hydrogen_bonds_accepted": 1, "angle_from_the_leaving_atom": 120}, {"atoms": "Ge2–Si4", "group": "SiH₃", "length_ang": 2.486, "bond_order": 0.97, "charge": 0.35, "angle_from_the_leaving_atom": 142}]}, {"point": "saddle 4", "what": "Between the two ends of its descents, Ge2–O6 forms and O6–O7 breaks.", "unstable_mode_per_cm": "466i", "that_mode_mostly_changes": ["O6–O7", "Ge2–O6"], "free_energy_at_25_C_kJ_per_mol": {"ωB97M-V": 49.7, "PBE0-D3(BJ)": 58.2, "r²SCAN-D4": 26.9, "LC-ωPBE-D3(BJ)": 96.3, "ωB97M-V in C-PCM": 45.1}, "energy_without_thermal_terms_by_ωB97M-V_kJ_per_mol": -6.3, "centre": "Ge2", "centre's_charge": 0.48, "centre's_neighbours": [{"atoms": "Ge2–Si5", "group": "SiH₃(F)(O), which leaves", "length_ang": 4.968, "bond_order": 0, "charge": 1.07}, {"atoms": "Ge2–O1", "group": "OH₂", "length_ang": 2.094, "bond_order": 0.45, "charge": -0.69, "hydrogen_bonds_accepted": 0, "angle_from_the_leaving_atom": 82}, {"atoms": "Ge2–O3", "group": "OH", "length_ang": 1.896, "bond_order": 0.72, "charge": -0.86, "hydrogen_bonds_accepted": 1, "angle_from_the_leaving_atom": 63}, {"atoms": "Ge2–Si4", "group": "SiH₃", "length_ang": 2.495, "bond_order": 0.93, "charge": 0.33, "angle_from_the_leaving_atom": 154}, {"atoms": "Ge2–O6", "group": "OH(O)", "length_ang": 2.523, "bond_order": 0.2, "charge": -0.41, "hydrogen_bonds_accepted": 0, "angle_from_the_leaving_atom": 29}], "other_changing_bonds": [{"atoms": "Si5–O7", "length_ang": 2.102, "bond_order": 0.28}, {"atoms": "O6–O7", "length_ang": 1.605, "bond_order": 0.83}]}, {"point": "the products' complex", "molecules": "GeSi₂H₈O₃ + HF + 4 H₂O", "free_energy_at_25_C_kJ_per_mol": {"ωB97M-V": -446.3, "PBE0-D3(BJ)": -433.0, "r²SCAN-D4": -445.0, "LC-ωPBE-D3(BJ)": -444.3, "ωB97M-V in C-PCM": -447.4}, "energy_without_thermal_terms_by_ωB97M-V_kJ_per_mol": -503.1, "centre": "Ge2", "centre's_charge": 1.32, "centre's_neighbours": [{"atoms": "Ge2–Si5", "group": "SiH₃(O), which leaves", "length_ang": 3.188, "bond_order": 0, "charge": 1.01}, {"atoms": "Ge2–O1", "group": "OH", "length_ang": 1.796, "bond_order": 0.77, "charge": -0.87, "hydrogen_bonds_accepted": 0}, {"atoms": "Ge2–O3", "group": "OH", "length_ang": 1.791, "bond_order": 0.77, "charge": -0.85, "hydrogen_bonds_accepted": 1}, {"atoms": "Ge2–Si4", "group": "SiH₃", "length_ang": 2.396, "bond_order": 0.91, "charge": 0.44}, {"atoms": "Ge2–O6", "group": "O(Si)", "length_ang": 1.818, "bond_order": 0.67, "charge": -0.97, "hydrogen_bonds_accepted": 1}]}], "barrier": {"at_25_C_kJ_per_mol": {"ωB97M-V": 60.5, "PBE0-D3(BJ)": 58.2, "r²SCAN-D4": 51.0, "LC-ωPBE-D3(BJ)": 96.3, "ωB97M-V in C-PCM": 62.5}, "range_over_the_methods_kJ_per_mol": 45.3, "that_range_as_percent_of_ωB97M-V's_barrier": 75, "by_ωB97M-V_it_runs": "from the separate reactants to saddle 3", "its_parts_by_ωB97M-V_kJ_per_mol": {"energy_in_a_vacuum": -26.3, "the_continuum": 28.8, "zero_point_energy": 5.0, "thermal_enthalpy": -0.5, "minus_T_times_entropy": 53.5}, "the_same_rise_by_the_structures'_B3LYP-D4_kJ_per_mol": 61.4}, "rates": [{"celsius": 25, "barrier_by_ωB97M-V_kJ_per_mol": 60.5, "log10_of_the_rate_per_second_with_1_mol_per_L_of_etchant_with_its_parts_together": {"ωB97M-V": 2.2, "PBE0-D3(BJ)": 2.6, "r²SCAN-D4": 3.9, "LC-ωPBE-D3(BJ)": -4.1, "ωB97M-V in C-PCM": 1.9}}, {"celsius": 80, "barrier_by_ωB97M-V_kJ_per_mol": 71.1, "log10_of_the_rate_per_second_with_1_mol_per_L_of_etchant_with_its_parts_together": {"ωB97M-V": 2.3, "PBE0-D3(BJ)": 2.9, "r²SCAN-D4": 3.7, "LC-ωPBE-D3(BJ)": -2.7, "ωB97M-V in C-PCM": 2.0}}], "other_minima": [{"point": "intermediate 5", "what": "an adduct", "molecules": "GeSi₂H₉O₂F + H₂O₂ + 3 H₂O", "free_energy_at_25_C_kJ_per_mol": {"ωB97M-V": 5.8, "PBE0-D3(BJ)": 12.9, "r²SCAN-D4": 8.4, "LC-ωPBE-D3(BJ)": 13.5, "ωB97M-V in C-PCM": 5.1}, "energy_without_thermal_terms_by_ωB97M-V_kJ_per_mol": -58.8, "centre": "Ge2", "centre's_charge": 0.87, "centre's_neighbours": [{"atoms": "Ge2–Si5", "group": "SiH₃, which leaves", "length_ang": 2.403, "bond_order": 0.93, "charge": 0.42}, {"atoms": "Ge2–O1", "group": "OH₂", "length_ang": 2.383, "bond_order": 0.22, "charge": -0.75, "hydrogen_bonds_accepted": 0, "angle_from_the_leaving_atom": 88}, {"atoms": "Ge2–O3", "group": "OH", "length_ang": 1.824, "bond_order": 0.74, "charge": -0.85, "hydrogen_bonds_accepted": 1, "angle_from_the_leaving_atom": 116}, {"atoms": "Ge2–Si4", "group": "SiH₃", "length_ang": 2.398, "bond_order": 0.94, "charge": 0.45, "angle_from_the_leaving_atom": 129}, {"atoms": "Ge2–F8", "group": "F", "length_ang": 1.911, "bond_order": 0.45, "charge": -0.61, "hydrogen_bonds_accepted": 1, "angle_from_the_leaving_atom": 93}]}], "ways_into_side_wells": [{"from": "the reactants' complex", "to": "an intermediate with the bond whole", "point": "saddle 5", "what": "Between the two ends of its descents, Si5–F8 forms.", "unstable_mode_per_cm": "125i", "that_mode_mostly_changes": ["Si5–F8"], "free_energy_at_25_C_kJ_per_mol": {"ωB97M-V": 51.1, "PBE0-D3(BJ)": 50.6, "r²SCAN-D4": 46.0, "LC-ωPBE-D3(BJ)": 55.3, "ωB97M-V in C-PCM": 57.7}, "energy_without_thermal_terms_by_ωB97M-V_kJ_per_mol": -18.1, "centre": "Ge2", "centre's_charge": 0.78, "centre's_neighbours": [{"atoms": "Ge2–Si5", "group": "SiH₃(F), which leaves", "length_ang": 2.414, "bond_order": 0.91, "charge": 0.57}, {"atoms": "Ge2–O1", "group": "OH₂", "length_ang": 1.925, "bond_order": 0.58, "charge": -0.69, "hydrogen_bonds_accepted": 0, "angle_from_the_leaving_atom": 106}, {"atoms": "Ge2–O3", "group": "OH", "length_ang": 1.833, "bond_order": 0.74, "charge": -0.83, "hydrogen_bonds_accepted": 1, "angle_from_the_leaving_atom": 108}, {"atoms": "Ge2–Si4", "group": "SiH₃", "length_ang": 2.407, "bond_order": 0.95, "charge": 0.45, "angle_from_the_leaving_atom": 131}], "other_changing_bonds": [{"atoms": "Si5–F8", "length_ang": 2.126, "bond_order": 0.18}]}, {"from": "an intermediate with the bond whole", "to": "intermediate 5", "point": "saddle 6", "what": "Between the two ends of its descents, Ge2–F8 forms and Si5–F8 breaks.", "unstable_mode_per_cm": "105i", "that_mode_mostly_changes": ["Si5–F8"], "free_energy_at_25_C_kJ_per_mol": {"ωB97M-V": 57.9, "PBE0-D3(BJ)": 60.7, "r²SCAN-D4": 55.5, "LC-ωPBE-D3(BJ)": 63.4, "ωB97M-V in C-PCM": 59.3}, "energy_without_thermal_terms_by_ωB97M-V_kJ_per_mol": -9.9, "centre": "Ge2", "centre's_charge": 0.8, "centre's_neighbours": [{"atoms": "Ge2–Si5", "group": "SiH₃(F), which leaves", "length_ang": 2.389, "bond_order": 0.92, "charge": 0.56}, {"atoms": "Ge2–O1", "group": "OH", "length_ang": 1.836, "bond_order": 0.74, "charge": -0.83, "hydrogen_bonds_accepted": 1, "angle_from_the_leaving_atom": 108}, {"atoms": "Ge2–O3", "group": "OH₂", "length_ang": 1.941, "bond_order": 0.55, "charge": -0.69, "hydrogen_bonds_accepted": 0, "angle_from_the_leaving_atom": 111}, {"atoms": "Ge2–Si4", "group": "SiH₃", "length_ang": 2.409, "bond_order": 0.95, "charge": 0.45, "angle_from_the_leaving_atom": 127}, {"atoms": "Ge2–F8", "group": "F(Si)", "length_ang": 2.726, "bond_order": 0.08, "charge": -0.71, "hydrogen_bonds_accepted": 1, "angle_from_the_leaving_atom": 51}], "other_changing_bonds": [{"atoms": "Si5–F8", "length_ang": 2.21, "bond_order": 0.15}]}], "net_reaction": {"about": "That bond's reaction with the neutral reagent, between separate molecules in the continuum with no explicit water, each at 1 mol/L but for water, which is pure. The path's own products may differ from these, as by taking up water. Against eight measured equilibria, ωB97M-V's net reactions are 28 kJ/mol (109%) too favourable for the four in which HF replaces a borate's OH, and 6 (47%) off on average for the rest.", "smiles": "OO + [OH][Ge]([OH])([SiH3])[SiH3] >> O + [OH][Ge]([OH])([SiH3])[O][SiH3]", "free_energy_at_25_C_kJ_per_mol": {"ωB97M-V": -456.6, "PBE0-D3(BJ)": -434.8, "r²SCAN-D4": -448.8, "LC-ωPBE-D3(BJ)": -449.6, "CCSD(T)": -465.3, "ωB97M-V in C-PCM": -457.1}, "energy_without_thermal_terms_by_ωB97M-V_kJ_per_mol": -472.5}, "other_saddles_or_held_points": {"about": "These are the structures' own B3LYP-D4 energies, with no thermal terms, above the reactants' complex. None is on the paths above.", "list": [{"between": ["an intermediate with the bond broken and nothing in its place", "an intermediate with the bond broken and nothing in its place"], "is_a_saddle": true, "energy_kJ_per_mol": 35.2, "changing_bonds_ang": ["Si–O 1.96", "O–H 1.14", "O–H 1.29"]}, {"between": ["an intermediate with the bond broken and nothing in its place", "an intermediate with the bond broken and nothing in its place"], "is_a_saddle": true, "energy_kJ_per_mol": 45.5, "changing_bonds_ang": ["O–H 1.25", "O–H 1.26", "O–H 1.16", "F–H 1.09"]}, {"between": ["an intermediate with the bond broken and nothing in its place", "an intermediate with the bond broken and nothing in its place"], "is_a_saddle": true, "energy_kJ_per_mol": 49.2, "changing_bonds_ang": ["O–H 1.17", "Si–F 2.87", "O–H 1.32", "O–H 1.25", "F–H 1.06"]}, {"between": ["the products' complex", "an intermediate with the bond broken and nothing in its place"], "is_a_saddle": true, "energy_kJ_per_mol": 50.6, "changing_bonds_ang": ["Ge–O 2.58", "O–H 1.20", "O–O 1.60", "F–H 1.15"]}, {"between": ["the products' complex", "intermediate 3"], "is_a_saddle": true, "energy_kJ_per_mol": 55.4, "changing_bonds_ang": ["Ge–O 2.68", "Si–O 2.28", "O–O 1.60"]}, {"between": ["the products' complex", "an intermediate with the bond broken and nothing in its place"], "is_a_saddle": true, "energy_kJ_per_mol": 67.3, "changing_bonds_ang": ["Ge–O 2.60", "O–O 1.64", "F–H 1.03", "O–H 1.37"]}, {"between": ["the products' complex", "an adduct"], "is_a_saddle": true, "energy_kJ_per_mol": 106.3, "changing_bonds_ang": ["Ge–Si 2.48", "Ge–O 2.05", "Si–O 2.37", "O–O 1.61"]}, {"between": ["the reactants' complex", "the products' complex"], "is_a_saddle": true, "energy_kJ_per_mol": 113.2, "changing_bonds_ang": ["Ge–Si 2.48", "Ge–O 2.12", "Si–O 2.33", "O–O 1.62", "O–H 1.03", "F–H 1.03", "O–H 1.54", "O–H 1.38"]}, {"between": ["the products' complex", "a side reaction's product"], "is_a_saddle": true, "energy_kJ_per_mol": 118.5, "changing_bonds_ang": ["O–Ge 2.09", "Ge–Si 2.53", "Si–O 2.40", "O–O 1.70"]}]}, "starts_in_the_search": 14218, "series": ["Ge–SiH₃, with OH or SiH₃ on the centre, in which what changes is the number of SiH₃ groups on the centre", "Ge(SiH₃)–SiH₃, with H or OH on the centre, in which what changes is the number of OH groups on the centre", "Ge(SiH₃)–SiH₃, with OH or F on the centre, in which what changes is the number of F groups on the centre", "M(OH)₂ with two M′H₃ groups, one of which leaves, in which what changes is the elements M and M′", "Ge(SiH₃)(OH)₂–SiH₃ with each etchant"], "structures_ang": {"the separate cluster": ["O -0.869 -1.745 0.795", "Ge -0.064 -0.153 0.389", "O 0.074 0.758 1.970", "Si 2.197 -0.765 -0.128", "Si -1.464 1.079 -1.136", "H -1.830 -1.659 0.901", "H -0.764 1.171 2.234", "H 2.761 -1.532 1.010", "H 2.994 0.466 -0.354", "H 2.204 -1.599 -1.355", "H -0.835 2.392 -1.423", "H -1.609 0.303 -2.392", "H -2.795 1.282 -0.510"], "the reactants' complex": ["O -0.292 -0.110 1.430", "Ge -1.055 -1.512 0.550", "O -0.432 -1.363 -1.189", "Si -3.412 -1.131 0.269", "Si -0.101 -3.459 1.586", "O 2.485 2.342 -0.099", "O 1.569 3.173 0.642", "F -0.790 2.173 0.172", "O -0.652 1.111 -1.985", "O 1.696 1.918 -2.670", "O 2.393 0.055 1.241", "H -0.540 0.763 1.028", "H 0.490 -1.653 -1.288", "H -4.051 -1.068 1.606", "H -3.600 0.152 -0.450", "H -3.988 -2.249 -0.518", "H 1.369 -3.423 1.392", "H -0.431 -3.431 3.032", "H -0.674 -4.672 0.954", "H -0.755 1.604 -1.042", "H 0.669 2.796 0.421", "H 2.504 1.485 0.428", "H -0.555 0.127 -1.759", "H 0.253 1.421 -2.346", "H 1.696 2.761 -3.150", "H 2.027 2.129 -1.759", "H 1.413 -0.054 1.371", "H 2.765 0.115 2.134"], "saddle 1": ["O -1.941 -0.820 -1.014", "Ge -0.985 -0.707 0.606", "O 0.367 -1.841 0.049", "Si -2.323 -1.773 2.282", "Si -0.563 1.649 0.616", "O -0.728 0.263 -3.052", "O -1.631 1.317 -3.431", "F 0.456 -0.492 2.483", "O 2.715 0.083 1.766", "O 2.547 -0.497 -0.574", "O 1.737 1.309 -2.353", "H 2.680 -0.129 0.587", "H 0.769 -2.257 0.830", "H -3.589 -2.289 1.697", "H -2.651 -0.788 3.342", "H -1.565 -2.906 2.869", "H 0.884 1.957 0.656", "H -1.162 2.298 -0.580", "H -1.219 2.202 1.828", "H -1.210 -0.190 -2.282", "H -1.381 2.048 -2.834", "H -2.257 -1.717 -1.207", "H 1.749 -0.145 2.119", "H 2.853 1.033 1.910", "H 1.716 -1.055 -0.489", "H 2.292 0.253 -1.188", "H 0.840 0.979 -2.602", "H 1.599 2.214 -2.036"], "intermediate 1": ["O -0.374 -0.038 2.542", "Ge -0.447 -0.948 0.883", "O -1.359 0.447 0.055", "Si -1.913 -2.806 1.221", "Si 1.901 -1.098 0.465", "O -0.185 -0.139 -3.004", "O -1.471 0.477 -2.788", "F -0.394 -1.837 -1.203", "O 1.052 2.219 2.297", "O 0.025 2.538 -0.036", "O 1.383 1.980 -2.160", "H 0.553 2.487 0.840", "H -1.577 0.261 -0.881", "H -2.457 -2.821 2.605", "H -1.164 -4.068 0.991", "H -3.042 -2.719 0.261", "H 2.695 -0.534 1.590", "H 2.255 -0.373 -0.777", "H 2.256 -2.531 0.315", "H -0.194 -0.876 -2.289", "H -2.056 -0.012 -3.394", "H -1.249 0.130 2.925", "H 1.991 1.981 2.349", "H 0.549 1.374 2.482", "H -0.601 1.694 0.000", "H 0.645 2.365 -0.830", "H 2.280 1.663 -1.967", "H 0.897 1.184 -2.490"], "saddle 2": ["O -2.045 -0.822 -1.106", "Ge -1.127 -0.677 0.502", "O 0.369 -1.718 0.154", "Si -2.389 -1.860 2.175", "Si -0.515 1.612 0.745", "O -0.781 0.462 -3.015", "O -1.568 1.664 -3.080", "F 0.466 0.392 2.415", "O 2.904 0.450 1.769", "O 2.534 -0.592 -0.512", "O 1.798 1.107 -2.307", "H 2.766 -0.130 0.391", "H 0.145 -2.577 -0.239", "H -3.003 -3.071 1.573", "H -3.457 -0.973 2.698", "H -1.482 -2.256 3.280", "H 0.894 1.983 0.506", "H -1.215 2.268 -0.429", "H -1.174 2.266 1.897", "H -1.278 -0.103 -2.344", "H -1.377 2.101 -2.223", "H -2.388 -1.711 -1.288", "H 1.942 0.419 2.098", "H 3.406 -0.145 2.347", "H 1.665 -1.108 -0.306", "H 2.279 0.120 -1.203", "H 0.862 0.890 -2.544", "H 1.771 2.009 -1.953"], "intermediate 2": ["O -1.974 -0.867 -1.100", "Ge -1.163 -0.746 0.562", "O 0.357 -1.801 0.341", "Si -2.566 -1.989 2.088", "Si -0.458 1.546 0.898", "O -0.782 0.542 -2.947", "O -1.513 1.776 -2.808", "F 0.580 0.841 2.265", "O 3.121 0.407 1.671", "O 2.501 -0.778 -0.523", "O 1.823 0.959 -2.282", "H 2.828 -0.274 0.309", "H 0.177 -2.732 0.136", "H -2.799 -3.362 1.569", "H -3.867 -1.288 2.237", "H -1.893 -2.066 3.409", "H 0.788 2.090 0.295", "H -1.365 2.023 -0.278", "H -1.200 2.338 1.917", "H -1.254 -0.079 -2.306", "H -1.401 1.997 -1.848", "H -2.301 -1.755 -1.315", "H 2.202 0.631 1.967", "H 3.575 1.258 1.566", "H 1.626 -1.243 -0.221", "H 2.238 -0.077 -1.231", "H 0.867 0.820 -2.512", "H 1.853 1.831 -1.858"], "saddle 3": ["O -2.051 -0.678 -0.984", "Ge -1.179 -0.620 0.684", "O 0.291 -1.778 0.328", "Si -2.569 -2.113 2.032", "Si -0.348 1.835 1.033", "O -0.869 0.479 -2.976", "O -1.502 1.771 -2.949", "F 0.646 1.029 2.185", "O 3.266 0.508 1.527", "O 2.406 -0.804 -0.547", "O 1.762 0.887 -2.373", "H 2.799 -0.303 0.246", "H 0.050 -2.650 -0.024", "H -2.812 -3.418 1.354", "H -3.890 -1.488 2.317", "H -1.902 -2.386 3.334", "H 0.559 3.036 1.167", "H -0.504 1.940 -0.465", "H -1.629 2.270 1.648", "H -1.338 -0.023 -2.227", "H -1.136 2.175 -2.134", "H -2.458 -1.532 -1.198", "H 2.405 0.734 1.936", "H 3.720 -0.054 2.174", "H 1.505 -1.243 -0.205", "H 2.161 -0.113 -1.265", "H 0.804 0.748 -2.588", "H 1.815 1.793 -2.030"], "intermediate 3": ["O -1.432 -0.469 -1.471", "Ge 0.317 0.270 -1.488", "O 0.412 0.387 0.617", "Si -0.522 2.598 -1.727", "Si 2.399 -2.161 -1.479", "O -3.333 -1.145 1.043", "O -3.123 0.142 0.426", "F 3.393 -3.473 -1.330", "O -0.813 -1.871 1.724", "O -1.447 1.717 1.878", "O 2.893 0.812 1.458", "H -2.166 1.212 1.420", "H -0.223 1.001 1.105", "H -1.863 2.835 -1.117", "H 0.421 3.580 -1.114", "H -0.633 2.961 -3.171", "H 1.239 -2.492 -0.628", "H 2.094 -2.101 -2.921", "H 3.214 -1.037 -0.981", "H -2.418 -1.413 1.341", "H -2.512 -0.072 -0.353", "H -1.380 -1.438 -1.502", "H -0.282 -1.149 1.319", "H -0.573 -2.664 1.221", "H 1.341 0.552 0.957", "H -1.586 2.645 1.636", "H 3.499 0.391 0.828", "H 3.083 0.381 2.307"], "held point 1": ["O -0.169 1.430 -1.394", "Ge 1.734 0.550 -0.992", "O 0.999 -1.186 -0.785", "Si 2.063 0.263 -3.437", "Si -2.495 -1.222 1.369", "O 1.081 -1.930 1.991", "O 0.445 -1.139 3.009", "F -3.894 -1.231 0.525", "O 1.088 1.378 2.243", "O -0.917 2.696 0.830", "O -1.455 -0.896 -1.854", "H 0.672 -0.207 2.738", "H 0.966 -1.403 0.168", "H 0.918 -0.411 -4.121", "H 2.271 1.569 -4.131", "H 3.276 -0.560 -3.728", "H -1.739 -2.422 0.963", "H -2.882 -1.278 2.795", "H -1.797 0.032 1.041", "H 1.976 -2.079 2.345", "H -1.443 -1.157 -2.788", "H -0.516 1.892 -0.576", "H 1.658 1.850 2.872", "H 1.629 1.275 1.428", "H -1.790 2.402 1.133", "H -0.278 2.290 1.461", "H -0.813 0.704 -1.620", "H -0.586 -1.209 -1.485"], "intermediate 4": ["O 1.314 -0.558 -1.123", "Ge -0.620 0.199 -1.251", "O -0.054 1.985 -0.936", "Si -0.453 0.239 -3.731", "Si -2.254 -2.575 2.540", "O -0.467 0.096 2.515", "O -1.687 -0.308 1.873", "F -2.711 -4.109 2.980", "O -0.119 2.537 1.656", "O 1.686 -1.199 1.393", "O 2.729 1.564 -1.967", "H -1.464 -0.294 0.897", "H 0.772 2.206 -1.402", "H 0.776 0.916 -4.244", "H -0.465 -1.137 -4.312", "H -1.620 0.958 -4.324", "H -3.244 -2.245 1.497", "H -0.874 -2.783 2.065", "H -2.381 -1.835 3.807", "H -0.373 1.069 2.244", "H 3.554 1.821 -1.526", "H 1.516 -0.816 -0.169", "H -0.870 3.132 1.802", "H -0.080 2.391 0.665", "H 1.569 -2.152 1.530", "H 0.905 -0.780 1.830", "H 1.969 0.141 -1.397", "H 2.945 1.535 -2.913"], "saddle 4": ["O 0.430 1.230 -1.420", "Ge 1.627 -0.477 -1.231", "O 0.226 -1.647 -1.744", "Si 2.418 -0.174 -3.578", "Si -1.750 -1.561 2.248", "O 0.931 -0.660 1.188", "O 0.199 -0.859 2.602", "F -3.322 -2.169 2.054", "O 0.318 1.745 3.246", "O -0.739 2.260 0.715", "O -1.543 0.089 -2.837", "H 0.230 0.086 2.922", "H -0.168 -2.039 -0.949", "H 1.315 0.008 -4.568", "H 3.314 1.014 -3.691", "H 3.215 -1.356 -4.018", "H -1.027 -2.747 1.748", "H -1.829 -1.323 3.709", "H -1.885 -0.400 1.344", "H 1.778 -1.098 1.401", "H -1.453 0.126 -3.802", "H 0.042 1.579 -0.559", "H -0.225 2.060 3.987", "H 1.215 2.070 3.428", "H -1.606 1.828 0.762", "H -0.339 2.106 1.601", "H -0.353 1.013 -2.001", "H -1.019 -0.705 -2.555"], "the products' complex": ["O 1.579 -1.275 2.490", "Ge 1.107 -1.182 0.760", "O 1.997 0.305 0.312", "Si 1.438 -3.110 -0.622", "Si -1.656 -0.138 1.961", "O -0.653 -0.726 0.780", "O -0.458 1.233 -2.531", "F 1.844 0.789 -2.297", "O 0.964 2.695 1.184", "O -1.701 -1.014 -1.769", "O -1.070 2.971 -0.605", "H 1.311 -2.111 2.906", "H 1.994 0.466 -0.666", "H 2.842 -3.542 -0.444", "H 0.489 -4.149 -0.164", "H 1.169 -2.706 -2.020", "H -1.011 0.965 2.712", "H -2.872 0.364 1.279", "H -2.028 -1.216 2.910", "H -1.427 -0.967 -0.825", "H -0.711 1.890 -1.816", "H 0.766 0.995 -2.415", "H 1.352 1.820 0.938", "H 0.636 2.576 2.088", "H -2.668 -0.950 -1.760", "H -0.959 0.397 -2.312", "H -0.370 2.880 0.093", "H -1.903 2.739 -0.166"], "intermediate 5": ["O -0.477 -0.253 2.521", "Ge -0.589 -1.272 0.370", "O -1.465 0.260 -0.090", "Si -1.979 -2.839 1.539", "Si 1.809 -1.160 0.284", "O -0.735 -0.474 -3.522", "O -1.142 0.740 -2.858", "F -0.732 -2.037 -1.375", "O 1.184 1.862 2.497", "O 0.055 2.561 0.154", "O 1.179 2.072 -2.406", "H 0.909 2.190 1.600", "H -1.477 0.364 -1.069", "H -2.988 -2.092 2.328", "H -1.125 -3.643 2.449", "H -2.654 -3.732 0.566", "H 2.396 -0.909 1.621", "H 2.195 -0.077 -0.653", "H 2.294 -2.463 -0.237", "H -0.701 -1.118 -2.770", "H -0.282 1.228 -2.747", "H -1.332 0.120 2.788", "H 2.122 1.632 2.417", "H 0.160 0.514 2.563", "H -0.533 1.768 0.137", "H 0.545 2.499 -0.691", "H 1.409 2.768 -3.042", "H 1.956 1.490 -2.373"], "saddle 5": ["O 0.094 -0.267 1.362", "Ge -1.240 0.540 0.233", "O -0.899 -0.232 -1.394", "Si -3.230 -0.534 1.059", "Si -0.651 2.876 0.077", "O 0.524 -2.431 -1.546", "O 1.881 -1.954 -1.597", "F 0.122 2.185 -1.779", "O 0.154 -2.836 1.183", "O 2.409 0.905 -1.569", "O 2.458 0.607 1.088", "H 2.193 -2.072 -0.680", "H -0.013 -1.575 -1.508", "H -3.058 -2.003 0.944", "H -3.437 -0.149 2.476", "H -4.373 -0.081 0.231", "H -1.225 3.274 1.428", "H 0.768 3.243 0.286", "H -1.514 3.682 -0.815", "H 0.209 -2.910 0.203", "H -0.467 0.494 -1.901", "H 1.064 0.095 1.270", "H -0.702 -3.225 1.425", "H 0.122 -1.291 1.341", "H 2.159 -0.022 -1.754", "H 1.570 1.423 -1.691", "H 2.568 1.466 1.524", "H 2.515 0.791 0.106"], "saddle 6": ["O -1.389 -1.165 1.223", "Ge -1.176 -0.705 -0.542", "O 0.757 -0.846 -0.646", "Si -1.761 -2.569 -1.951", "Si -1.892 1.559 -0.801", "O 1.665 2.152 -2.083", "O 2.143 1.313 -1.012", "F -0.576 1.080 -2.512", "O 2.000 -1.666 1.448", "O 1.454 2.382 1.302", "O 0.451 0.215 2.689", "H 1.895 1.805 -0.169", "H 1.272 0.005 -0.855", "H -3.238 -2.693 -2.010", "H -1.214 -2.315 -3.305", "H -1.167 -3.804 -1.380", "H -2.878 1.748 -1.888", "H -2.755 1.691 0.433", "H -0.893 2.627 -0.597", "H 0.757 1.744 -2.290", "H 1.219 -1.256 0.176", "H -1.221 -2.103 1.409", "H 1.567 -1.059 2.095", "H 1.780 -2.563 1.745", "H 1.083 1.633 1.830", "H 2.220 2.693 1.808", "H -0.325 -0.227 2.259", "H 0.221 0.322 3.624"]}, "run_times": ["search by a learned potential (OrbMol-v2) plus a model of solvation, 3 runs (28 atoms): 385 to 653 s each on 32 vCPUs (AMD EPYC).", "convergence of saddles, with the descents to their ends, by B3LYP-D4 in C-PCM water, in PySCF, 22 runs (28 atoms): 76 to 1,977 s each on 8 vCPUs (AMD EPYC, Intel Xeon).", "relaxation of the lowest candidates by B3LYP-D4 in C-PCM water, in PySCF, 9 runs (28 atoms): 306 to 765 s each on 8 vCPUs (AMD EPYC, Intel Xeon).", "vibrations by B3LYP-D4 in C-PCM water, in PySCF, 14 runs (28 atoms): 495 to 1,011 s each on 32 vCPUs (AMD EPYC, Intel Xeon).", "def2-TZVPD single points in PySCF, in four functionals in SMD water, and in ωB97M-V also in C-PCM and a vacuum, 19 runs (28 atoms): 484 to 1,022 s each on 8 vCPUs (AMD EPYC, Intel Xeon).", "search by a learned potential (OrbMol-v2) plus a model of solvation, 4 runs (13 to 15 atoms): 35 to 381 s each on 16 vCPUs (AMD EPYC).", "relaxation of the lowest candidates by B3LYP-D4 in C-PCM water, in PySCF, 6 runs (3 to 15 atoms): 17 to 191 s each on 4 vCPUs (AMD EPYC).", "vibrations by B3LYP-D4 in C-PCM water, in PySCF, 2 runs (13 to 14 atoms): 110 to 160 s each on 16 vCPUs (Intel Xeon).", "vibrations by B3LYP-D4 in C-PCM water, in PySCF, 4 runs (3 to 15 atoms): 7 to 336 s each on 4 vCPUs (AMD EPYC).", "def2-TZVPD single points in PySCF, in four functionals in SMD water, and in ωB97M-V also in C-PCM and a vacuum, 6 runs (3 to 15 atoms): 18 to 203 s each on 4 vCPUs (AMD EPYC).", "search by a learned potential (OrbMol-v2) plus a model of solvation, 2 runs (3 to 4 atoms): 10 to 60 s each on 4 vCPUs (AMD EPYC)."]}